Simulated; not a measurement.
{"material": "A free film of monoclinic (P2₁/c) Hf0.5Zr0.5O2 with (001) faces, 6 layers of cations thick, in a 2×1 cell, at its crystal's own lattice, bare, doped with 1 × (2 Nd for Hf and 1 O vacancy) in the cell", "series": ["A free film of Hf0.5Zr0.5O2, 6 layers of cations thick, with 4 in each, at its crystal's own lattice, doped with 1 × (2 Nd for Hf and 1 O vacancy) in the cell. What changes is the phase and its face.", "A free film of monoclinic (P2₁/c) Hf0.5Zr0.5O2 with (001) faces, 6 layers of cations thick, in a 2×1 cell, at its crystal's own lattice, bare, doped with 1 × (a dopant's neutral group) in the cell. What changes is the dopant.", "A free film of a compound in the phase monoclinic (P2₁/c) with (001) faces, 6 layers of cations thick, in a 2×1 cell, at its crystal's own lattice, bare, doped with 1 × (2 Nd for the host's cation and 1 O vacancy) in the cell. What changes is the compound."], "method": "Plane-wave PAW DFT in VASP 6.6.1, with static nuclei and a 600 eV cutoff, on a neutral periodic film of Zr12Hf10Nd2O47 with 14 Å of vacuum and a dipole correction. It was cut from the crystal's r²SCAN+rVV10 structure (indexed on a cell of 5.109, 5.208 and 5.269 Å at 90.0°, 99.2° and 90.0°), with a face of 10.217 × 5.208 Å at 90.0°. Hf and Zr fill alternate planes, which cross the film. The 4f shell of Nd is held in the core. Energies are on a 1×2 k-mesh that is shifted off Γ. Levels are on a 1×2 one with Γ, which can miss a band's edge, and so are HSE06's energies, as differences from r²SCAN+rVV10's. One-shot HSE06 is HSE06's energy and levels on r²SCAN+rVV10's orbitals, without self-consistency. There is no vibrational energy, substrate or electrode. The cell has 24 cation sites, 4 in each layer, so the dopants aren't dilute. At each depth the learned potential PET-MAD, with an electrostatic term of ours, searched their sites and surroundings, from the undoped film's r²SCAN+rVV10 structure. The dopants stay in the named layers of cations, or for an anion beside them, and anything that only balances their charge may lie about a layer further. The middle is only 2 layers under a face's, so it isn't the bulk. It is both central layers, which dopants may share, so the sign of the vacuum's step there can depend on which the search took. A dopant may also take a Zr's place, and that Zr then takes a nearby Hf's in its layer. r²SCAN+rVV10 relaxed the lowest few, with every atom free and steps from PET-MAD, and the other functionals' values are single points on the lowest that keeps the phase, or failing that the lowest. For the solution energy the undoped film takes up 2 cations of hexagonal Nd2O3 and gives off 2 cations of monoclinic HfO2. By our own mark, a doped film keeps its phase if the bonds of the half of its cations that lie furthest from the dopants are, as vectors, within 0.16 Å of the undoped film's on average.", "known_errors": ["r²SCAN+rVV10's segregation energies, against 4 estimated from annealed surfaces (Y in ZrO2 and Al2O3, Ca in MgO and Mg in Al2O3): 143% off on average (our mark is 50%), and 3 are too large in size; 4 of 4 have the right sign. This missed our marks. Their trends across dopants, and the solution energies, are unchecked.", "The crystals' ionisation energies in HSE06, one-shot or self-consistent, against 9 from photoemission on oxides and GaN: 7% off on average (our mark is 10%), and 3 are too large in size; the changes between them are 71% off (mark 50%), and 24 of 27 go the right way. This missed our marks.", "A search with twice the effort, from another seed, found a lower form, by over 0.05 eV a cell, in 3 of 35 of the dopants' depths that keep their phase. The largest gain was 1.05 eV a cell, or 70% of their mean solution energy.", "In PBEsol, Quantum ESPRESSO's energies for each area differ from VASP's by 1.1% on average, in 82 of our bare films.", "On average over the 306 of our bare Hf0.5Zr0.5O2 films that had both, one-shot HSE06 differs from self-consistent HSE06 by 0.2% in the energy for each area, +0.05 eV (+0.6%) in the ionisation energy and +0.13 eV (+2.4%) in the gap.", "A dopant's own empty level may be further off. One-shot gaps are wider than self-consistent ones by 10% in TiO2, 32% in CeO2, and within 5% of them in our other compounds that had both.", "A doped film often has several nearly tied forms, and which is lowest can change the vacuum's step by 1 eV, or as much as its whole size."], "doubts": ["Some of these results are doubtful; see the notes after them."], "thickness_at_the_crystal's_density_nm": 1.56, "segregation_energy_eV_per_Nd": {"about": "The film's energy with the dopants there, over that with them in its middle.", "in the top layer": {"r²SCAN+rVV10": -0.951, "r²SCAN": -0.904, "PBEsol": -0.898, "LDA": -0.999, "one-shot HSE06": -0.867, "methods_agree_on_the_sign": "yes"}, "in the second layer": {"r²SCAN+rVV10": -0.683, "r²SCAN": -0.687, "PBEsol": -0.72, "LDA": -0.726, "one-shot HSE06": -0.728, "methods_agree_on_the_sign": "yes"}}, "about_the_edges": "Against the vacuum beside each face. The film's own edges are its last filled and first empty levels, wherever in the film they lie.", "the_undoped_film's_own_edges_eV": {"r²SCAN+rVV10": {"top": {"ionisation_energy": 7.33, "electron_affinity": 3.25}, "bottom": {"ionisation_energy": 7.81, "electron_affinity": 3.73}, "gap": 4.08}, "one-shot HSE06": {"top": {"ionisation_energy": 8.1, "electron_affinity": 2.8}, "bottom": {"ionisation_energy": 8.58, "electron_affinity": 3.28}, "gap": 5.3}}, "about_the_sites": "Coordinations are Hoppe's effective ones, with their weighted bond lengths, and charges are Bader's. A vacancy's place is the undoped film's O site that is left over when the others are paired with the doped film's anions. Those often move so that two or more sites share the vacancy, and another of them, a few Å away, could then as well have been given.", "with_the_dopants": {"in the top layer": {"search": "PET-MAD relaxed 865 starts, of which 0 left the phase, and r²SCAN+rVV10 relaxed 3. Of PET-MAD's starts, 9 came from the forms that like dopants or hosts take. The others ended +0.07 and +0.19 eV from this one.", "r²SCAN+rVV10_change_in_the_bonds_far_from_them_A": 0.02, "that_change_in_each_layer_from_the_top_A": [0.84, 0.21, 0.09, 0.04, 0.02, 0.01], "solution_energy_eV_per_Nd": {"r²SCAN+rVV10": -0.547, "r²SCAN": -0.49, "PBEsol": -0.535, "LDA": -0.689, "one-shot HSE06": -0.5, "methods_agree_on_the_sign": "yes"}, "change_from_the_undoped_film_in_the_top's_vacuum_over_the_bottom's_eV": {"r²SCAN": -1.44, "PBEsol": -1.38, "LDA": -1.37}, "the_film's_own_edges_eV": {"r²SCAN+rVV10": {"top": {"ionisation_energy": 6.2, "electron_affinity": 1.85}, "bottom": {"ionisation_energy": 8.11, "electron_affinity": 3.76}, "gap": 4.35}, "one-shot HSE06": {"top": {"ionisation_energy": 6.95, "electron_affinity": 1.65}, "bottom": {"ionisation_energy": 8.86, "electron_affinity": 3.56}, "gap": 5.3}}, "r²SCAN+rVV10_sites": [{"what": "Nd", "depth_under_the_top_layer_A": -0.18, "coordination": 4.7, "bond_A": 2.34, "bader_charge_e": 2.16}, {"what": "Nd", "depth_under_the_top_layer_A": -0.5, "distances_to_those_before_A": [4.58], "coordination": 4.7, "bond_A": 2.321, "bader_charge_e": 2.15}, {"what": "O vacancy", "depth_under_the_top_layer_A": -1.02, "distances_to_those_before_A": [2.32, 4.5]}]}, "in the second layer": {"search": "PET-MAD relaxed 829 starts, of which 12 left the phase, and r²SCAN+rVV10 relaxed 5. Of PET-MAD's starts, 33 came from the forms that like dopants or hosts take. The others ended +1.20 (out of the phase), +1.46, +1.53 and +1.54 eV from this one.", "r²SCAN+rVV10_change_in_the_bonds_far_from_them_A": 0.04, "that_change_in_each_layer_from_the_top_A": [0.93, 0.56, 0.16, 0.07, 0.03, 0.02], "solution_energy_eV_per_Nd": {"r²SCAN": -0.273, "PBEsol": -0.357, "LDA": -0.415, "one-shot HSE06": -0.36, "methods_agree_on_the_sign": "yes"}, "change_from_the_undoped_film_in_the_top's_vacuum_over_the_bottom's_eV": {"r²SCAN+rVV10": 0.05, "r²SCAN": 0.06, "PBEsol": 0.04, "LDA": 0.05}, "the_film's_own_edges_eV": {"r²SCAN+rVV10": {"top": {"ionisation_energy": 7.71, "electron_affinity": 3.38}, "bottom": {"ionisation_energy": 8.13, "electron_affinity": 3.8}, "gap": 4.33}, "one-shot HSE06": {"top": {"ionisation_energy": 8.45, "electron_affinity": 2.98}, "bottom": {"ionisation_energy": 8.88, "electron_affinity": 3.4}, "gap": 5.48}}, "r²SCAN+rVV10_sites": [{"what": "Nd", "depth_under_the_top_layer_A": 2.48, "coordination": 6.9, "bond_A": 2.417, "bader_charge_e": 2.22}, {"what": "Nd", "depth_under_the_top_layer_A": 2.4, "distances_to_those_before_A": [4.66], "coordination": 5.8, "bond_A": 2.362, "bader_charge_e": 2.16}, {"what": "O vacancy", "depth_under_the_top_layer_A": 1.12, "distances_to_those_before_A": [4.07, 2.26]}]}, "in the middle": {"search": "PET-MAD relaxed 894 starts, of which 419 left the phase, and r²SCAN+rVV10 relaxed 3. Of PET-MAD's starts, 31 came from the forms that like dopants or hosts take. The others ended +0.05 and +0.05 eV from this one.", "r²SCAN+rVV10_change_in_the_bonds_far_from_them_A": 0.11, "that_change_in_each_layer_from_the_top_A": [0.04, 0.08, 0.2, 0.6, 0.54, 0.22], "solution_energy_eV_per_Nd": {"r²SCAN+rVV10": 0.403, "r²SCAN": 0.414, "PBEsol": 0.363, "LDA": 0.31, "one-shot HSE06": 0.367, "methods_agree_on_the_sign": "yes"}, "change_from_the_undoped_film_in_the_top's_vacuum_over_the_bottom's_eV": {"PBEsol": 0.24, "LDA": 0.25}, "the_film's_own_edges_eV": {"r²SCAN+rVV10": {"top": {"ionisation_energy": 7.35, "electron_affinity": 3.75}, "bottom": {"ionisation_energy": 7.56, "electron_affinity": 3.96}, "gap": 3.6}, "one-shot HSE06": {"top": {"ionisation_energy": 8.12, "electron_affinity": 3.36}, "bottom": {"ionisation_energy": 8.32, "electron_affinity": 3.56}, "gap": 4.76}}, "r²SCAN+rVV10_sites": [{"what": "Nd", "depth_under_the_top_layer_A": 8.2, "coordination": 6.5, "bond_A": 2.398, "bader_charge_e": 2.17}, {"what": "Nd", "depth_under_the_top_layer_A": 7.94, "distances_to_those_before_A": [4.79], "coordination": 7.5, "bond_A": 2.423, "bader_charge_e": 2.18}, {"what": "O vacancy", "depth_under_the_top_layer_A": 9.49, "distances_to_those_before_A": [2.23, 4.17]}]}}, "r²SCAN+rVV10_structure_with_the_dopants_in_the_top_layer": {"cell_A": [[10.217, 0.0, 0.0], [0.0, 5.208, 0.0], [0.0, 0.0, 29.5]], "fractional_positions": {"O": "0.1836 0.6069 0.7627; 0.6396 0.2415 0.7533; 0.0426 0.1173 0.7395; 0.8911 0.6003 0.7119; 0.4221 0.6737 0.7055; 0.2317 0.2565 0.6778; 0.1813 0.7618 0.6711; 0.6892 0.7658 0.6701; 0.7341 0.2519 0.6686; 0.4922 0.2842 0.6538; 0.0020 0.3303 0.6468; 0.9541 0.8470 0.6160; 0.4633 0.8073 0.6116; 0.2770 0.2649 0.5902; 0.7766 0.2672 0.5857; 0.2277 0.7497 0.5830; 0.7297 0.7522 0.5800; 0.5428 0.1955 0.5617; 0.0519 0.1749 0.5599; 0.0013 0.6743 0.5241; 0.5060 0.6923 0.5210; 0.3183 0.2450 0.5013; 0.8182 0.2433 0.4997; 0.2711 0.7570 0.4937; 0.7744 0.7568 0.4906; 0.0891 0.3155 0.4729; 0.5860 0.3063 0.4729; 0.0497 0.8114 0.4309; 0.5576 0.7986 0.4296; 0.3600 0.2527 0.4131; 0.8586 0.2615 0.4126; 0.3158 0.7438 0.4056; 0.8183 0.7553 0.4004; 0.1237 0.2045 0.3856; 0.6228 0.2242 0.3839; 0.1228 0.7366 0.3355; 0.6198 0.7814 0.3320; 0.8912 0.2586 0.3277; 0.3763 0.1826 0.3255; 0.3794 0.6922 0.3213; 0.8751 0.7639 0.3104; 0.1615 0.2873 0.2938; 0.6558 0.3368 0.2917; 0.1050 0.7876 0.2454; 0.3923 0.8451 0.2406; 0.6727 0.8330 0.2391; 0.9025 0.2833 0.2373", "Nd": "0.2728 0.9576 0.7368; 0.8271 0.0280 0.7261", "Zr": "0.0780 0.4673 0.7133; 0.5892 0.4678 0.7040; 0.3352 0.5452 0.6404; 0.8415 0.5438 0.6354; 0.3826 0.9589 0.5495; 0.8864 0.9657 0.5478; 0.4269 0.5442 0.4597; 0.9284 0.5402 0.4586; 0.4701 0.9567 0.3707; 0.9744 0.9621 0.3684; 0.0104 0.5153 0.2759; 0.5362 0.6518 0.2713", "Hf": "0.1262 0.0520 0.6244; 0.6250 0.0404 0.6206; 0.1679 0.4596 0.5350; 0.6674 0.4607 0.5328; 0.2091 0.0432 0.4459; 0.7110 0.0494 0.4441; 0.2560 0.4437 0.3565; 0.7433 0.4811 0.3548; 0.2499 0.9334 0.2827; 0.7868 0.0687 0.2728"}}, "notes_on_the_results": {"doubts": ["With the host's own atoms put back, the film with the dopants in the top layer relaxes in PET-MAD to 0.45 eV over the undoped film, so its values probably include a lasting rearrangement of the host.", "With the host's own atoms put back, the film with the dopants in the second layer relaxes in PET-MAD to 0.72 eV over the undoped film, so its values probably include a lasting rearrangement of the host."]}, "run_times": ["a crystal's r²SCAN+rVV10 relaxation in VASP, with steps from PET-MAD, 7 runs (12 to 24 atoms): 246 to 776 s each on 16 vCPUs (AMD EPYC, Intel Xeon).", "a search of the faces with the learned potential PET-MAD, 4 runs (36 to 72 atoms): 219 to 600 s each on 16 vCPUs (AMD EPYC, Intel Xeon).", "a film's r²SCAN+rVV10 relaxation in VASP, with steps from PET-MAD, 15 runs (36 to 72 atoms): 715 to 2,393 s each on 16 vCPUs (AMD EPYC, Intel Xeon).", "a search of the dopants' sites with the learned potential PET-MAD, 12 runs (71 atoms): 299 to 694 s each on 32 vCPUs (AMD EPYC, Intel Xeon).", "a search of the dopants' sites with the learned potential PET-MAD, 14 runs (71 atoms): 25 to 182 s each on 8 vCPUs (AMD EPYC, Intel Xeon).", "a film's single points in VASP, in r²SCAN+rVV10, r²SCAN, PBEsol and the LDA, with Bader's charges by critic2, 4 runs (71 to 72 atoms): 1,681 to 2,109 s each on 16 vCPUs (AMD EPYC).", "a film's one-shot HSE06 single point in VASP, after one in r²SCAN+rVV10, 4 runs (71 to 72 atoms): 802 to 1,168 s each on 16 vCPUs (AMD EPYC).", "a crystal's single points in VASP, in r²SCAN+rVV10, r²SCAN, PBEsol and the LDA, with Bader's charges by critic2, 2 runs (5 to 24 atoms): 89 to 379 s each on 8 vCPUs (AMD EPYC).", "a crystal's one-shot HSE06 single point in VASP, after one in r²SCAN+rVV10 (24 atoms): 148 s on 16 vCPUs (AMD EPYC).", "a crystal's r²SCAN+rVV10 relaxation in VASP, with steps from PET-MAD (5 atoms): 235 s on 8 vCPUs (AMD EPYC).", "a crystal's one-shot HSE06 single point in VASP, after one in r²SCAN+rVV10, 2 runs (5 to 12 atoms): 54 to 135 s each on 8 vCPUs (AMD EPYC).", "a crystal's single points in VASP, in r²SCAN+rVV10, r²SCAN, PBEsol and the LDA, with Bader's charges by critic2 (12 atoms): 176 s on 16 vCPUs (AMD EPYC)."]}